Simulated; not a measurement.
{"formula": "Fr2PuO3", "space_group": "Cmc2_1", "property": "band gap", "method": {"name": "HSE06, without phonons or spin–orbit coupling", "program": "dft", "known_error": "We have no test on such magnets, and in our tests on four magnetic dioxides of actinides HSE06 missed the measured gap by 0.3 eV on average."}, "notes": ["HSE06's band edges were sought on its k-mesh, at points where the ground state's bands lie at or near their edges, and where its own levels pointed to a narrower gap. So a place that symmetry doesn't fix is usually taken from those bands, and is only rough.", "Spin–orbit coupling, which is left out, splits a partly filled f shell, and may change this gap markedly.", "Coordinates of k are in the reciprocal axes of the conventional cell.", "The remaining notes are on the crystal's structure and ground state.", "Nearly all the compounds of Fr from which the hull is built are copies of like elements' compounds, so a missing competing phase is likelier than usual.", "A partly filled 5f shell has several states in r²SCAN, and a calculation can end in one that is up to 0.1 eV per atom above the lowest, with another gap and another ranking of the magnetic orders.", "r²SCAN puts the filled 5f levels of plutonium too high and the empty ones too low, so the real gap may be much wider than r²SCAN's, as it was by 1.5 to 2 eV in our tests of three dioxides.", "r²SCAN+rVV10 can choose the wrong magnetic order, or give one to a crystal that really has none."], "caution": "The crystal's structure or ground state is in some doubt; see the notes after the results.", "values": {"band_gap_eV": 3.15, "gap_type": "indirect, but nearly direct", "valence_top_at": "zone-boundary point k = (1, 0, 0)", "conduction_bottom_at": "zone-boundary point k = (0.5, 0.5, 0)", "least_direct_gap_eV": 3.16, "least_direct_gap_at": "near k = (0.81, 0.34, 0)", "band_gap_with_spin_orbit_eV": null}, "structure": {"cell": {"a": 11.679, "b": 7.7, "c": 6.484}, "sites": [["Fr", "8b", 0.1653, 0.1423, 0], ["Pu", "4a", 0, 0.4168, 0.475], ["O", "4a", 0, 0.1556, 0.4339], ["O", "8b", 0.1183, 0.4889, 0.7327]], "relaxed_in": "r²SCAN+rVV10", "starting_structure": "a guess, made by putting other elements into another crystal's structure, with its cell estimated from like compounds, by learned potentials and a fit to DFT's volumes"}, "ground_state": {"method": "r²SCAN+rVV10", "program": "dft", "energy_above_hull_meV_per_atom": 0, "band_gap_eV": 1.36, "band_gap_with_spin_orbit_eV": 1.35, "magnetic_order": "antiferromagnetic"}, "notes_on_the_results": {"notes": ["HSE06 with spin–orbit coupling isn't set up here for magnets. The change that the coupling makes in r²SCAN+rVV10 would leave a gap of 3.15 eV, but what it does to this partly filled shell there needn't hold in HSE06.", "The remaining notes are on the crystal's structure and ground state.", "The ground state's moments on plutonium are the spins alone, without the orbital moments that spin–orbit coupling brings. The real moments on plutonium, and their order, may be quite different, or they may vanish.", "A distortion to a lower symmetry strains the crystal by up to 0.4% and shifts atoms by up to 0.04 Å, which is averaged out in the structure that is given."]}, "run_times": {"this_property": ["HSE06 single point with band energies, 2 runs (12 atoms, 24 k-points, bands at 5 k-points, spin-polarised): 8.6 to 11 min each on 32 vCPUs.", "PBEsol+U single point, 2 runs (12 atoms, 12 k-points, spin-polarised): 24 s to 3.1 min each on 4 vCPUs (Intel Xeon).", "PBEsol+U search for the lowest filling of the orbitals (12 atoms, 12 k-points, spin-polarised, light settings): 2.3 min on 4 vCPUs (Intel Xeon).", "Together these used 11 vCPU-hours."]}}